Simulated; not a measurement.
{"formula": "ScMgRhIr", "space_group": "F-43m", "property": "Bader charges", "method": {"name": "r²SCAN, with Bader's analysis of the density", "program": "our DFT code", "known_error": "In our tests on over 100 crystals, our DFT code's and VASP's mean charges of an element differed by 0.01 e in the median, and by about 0.3 e at most, in perchlorates, where our DFT code's match a calculation with all the electrons."}, "notes": ["A Bader charge is not an oxidation state: in a salt it's usually smaller, and in an alloy it also counts how the atoms share the space.", "Our own script averages the atoms' charges, and gives any maximum of the density on a bond between two like atoms of a non-metal or metalloid to those atoms.", "Electrons between the atoms, as in an electride, count as an atom's unless the density has a maximum there.", "The values leave out spin–orbit coupling."], "values": {"mean_charges_e": {"Sc": 1.6, "Mg": 1.6, "Rh": -1.27, "Ir": -1.94}, "mean_basin_volumes_Å3": {"Sc": 9.5, "Mg": 5.1, "Rh": 21.9, "Ir": 26.1}}, "structure": {"cell": {"a": 6.301}, "sites": [["Sc", "4a", 0, 0, 0], ["Mg", "4b", 0.5, 0.5, 0.5], ["Rh", "4c", 0.25, 0.25, 0.25], ["Ir", "4d", 0.75, 0.75, 0.75]], "relaxed_in": "r²SCAN", "starting_structure": "a calculated one from the Alexandria database"}, "ground_state": {"method": "r²SCAN", "program": "our DFT code", "energy_above_hull_meV_per_atom": 9, "magnetic_order": "none"}, "run_times": {"this_property": ["Our DFT code, r²SCAN single point with Bader charges (4 atoms, 15×15×15 k-mesh): 12 s on 4 vCPUs (AMD EPYC)."]}}